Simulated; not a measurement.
{"formula": "SrMoO4", "space_group": "I4_1/a", "property": "large polarons", "method": {"name": "r²SCAN, by Fröhlich's model and Feynman's solution of it, from the band masses, the Born charges and the vibrations at Γ", "program": "dft", "known_error": "In our tests on six simple semiconductors and halides, the electrons' coupling lay within 20% of the value that follows from measurements in five (listed by Devreese, arXiv:cond-mat/0004497) and was half of it in CuCl (whose measured phonon we took from memory), and holes, edges of d or f bands and compounds of Pb, Bi or Po weren't tested."}, "notes": ["Masses are in electron masses, at the polar phonons' energy from each band edge, and α is the Fröhlich coupling. The model leaves out short-range forces, which can trap a carrier whatever its α.", "The remaining notes are on the crystal's structure and ground state.", "In a wide-gap oxide of Ti, V, Nb, Ta, Mo or W, the gap in r²SCAN is typically 0 to 15% below the measured edge of absorption, by our tests."], "caution": "Some of these results are doubtful; see the notes after them.", "structure": {"origin_choice": 2, "cell": {"a": 5.411, "c": 11.987}, "sites": [["Sr", "4a", 0, 0.25, 0.125], ["Mo", "4b", 0, 0.25, 0.625], ["O", "16f", 0.138, 0.0137, 0.7065]], "relaxed_in": "r²SCAN", "starting_structure": "a measured one from the Crystallography Open Database"}, "values": {"electron_frohlich_coupling": 5.25, "electron_polaron_binding_meV": 277, "electron_polaron_mass_m_e": null, "hole_frohlich_coupling": 5.79, "hole_polaron_binding_meV": null, "hole_polaron_mass_m_e": null, "mean_longitudinal_polar_phonon_meV": 48}, "ground_state": {"method": "r²SCAN", "program": "dft", "energy_above_hull_meV_per_atom": 0, "magnetic_order": "none"}, "notes_on_the_results": {"notes": ["ε∞ is 3.46 and ε₀ is 9.23, and 1/ε∞ − 1/ε₀, as a mean over directions, is 0.180. The longitudinal polar modes that screen most lie between 23 and 114 meV. One mean stands for them only roughly.", "Electrons, at Γ: the conductivity mass is 2.6, and α uses ⟨√m⟩² = 2.7. Summed over the polar modes, α is 5.25, and with a mean phonon of 49 meV the length √(ħ/2mω) is 5.4 Å. The polaron is bound by 277 meV, and its mass is 15. With the band's anisotropy, the coupling is taken to add to the polaron's mass as α = 5.74 would in a round band. The polaron's mass counts as no value, since at so strong a coupling it rises steeply with any error in α, and the carrier may trap itself.", "Holes, at Γ: the conductivity mass is 3.0, and α uses ⟨√m⟩² = 3.3, over 2 bands. Summed over the polar modes, α is 5.79, and with a mean phonon of 49 meV the length √(ħ/2mω) is 4.8 Å. The polaron is bound by 314 meV, and its mass is 36. With the band's anisotropy, the coupling is taken to add to the polaron's mass as α = 6.76 would in a round band. The bands' mixing, which is left out, would make the polaron heavier. By direction and band, the masses run from about 1.3 to 11 or more, so one mass stands for them only roughly. The polaron's binding and mass count as no value, since so strongly coupled a carrier may well trap itself and hop, which a large polaron's model doesn't describe.", "The remaining notes are on the crystal's structure and ground state.", "Learned potentials relaxed some other structures of this formula and put them higher, and DFT didn't calculate them, so one may still be lower."]}, "run_times": {"this_property": ["r²SCAN DFPT Γ-point phonons, permittivity and Born charges with their ground state (12 atoms, 75 k-points): 78 s on 16 vCPUs (AMD EPYC).", "r²SCAN single point with band energies (12 atoms, 75 k-points, bands at 49 k-points): 6 s on 4 vCPUs (AMD EPYC).", "Together these used 21 vCPU-minutes."]}}